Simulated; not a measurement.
{"formula": "ZnPtIrO6", "space_group": "P-31c", "property": "phonon spectrum", "method": {"name": "harmonic phonons by finite displacements in r²SCAN", "program": "The DFT code for the forces and phonopy 4.13 for the interpolation, with our own scripts for the force constants and sums", "known_error": "In our tests of r²SCAN on magnetic insulators, mostly with a U, the highest optical frequency at Γ, without any longitudinal shift, was typically 1% from the measured one and at worst 35% (17 crystals), and the entropy, which lacks the spins' part, up to 22% too low (4)."}, "notes": ["The force constants are from frozen waves at 6 distinct wavevectors, on a superlattice that is at least 10 Å across.", "Its magnetic state has less symmetry than its space group, as has any distortion that comes with it, which can split modes, and where it makes two kinds of one named point, the softer is listed.", "The sums over the modes are given whether or not the crystal survives to each temperature, and leave out anharmonicity, thermal expansion and the spins' part.", "An instability between the calculated wavevectors could be missed, as could a weak one to a uniform strain.", "The Debye temperature is that of a Debye spectrum with the same mean frequency, and can lie far from the usual one, which rests on the sound waves.", "The dispersion's lines are in the reciprocal axes of the conventional cell, and run from Γ up to the wave that doubles the primitive cell. A point with * is interpolated, which is least sure for the lowest branches, and can make a real mode imaginary. The moments make some equivalent directions unlike. Each line is only one of those, and its indices don't say which. Without the LO–TO splitting, its longitudinal modes may be too low at ζ = 0, and any interpolated point is less sure.", "The values leave out spin–orbit coupling.", "The remaining notes are on the crystal's structure and ground state.", "The ground state's band edges weren't searched for again with spin–orbit coupling, so its gap with that may be too wide. The ground state's two gaps alone don't show whether spin–orbit coupling has inverted the bands.", "With spin–orbit coupling a gap in r²SCAN is usually too narrow, unless the bands are inverted, so it needn't be nearer the real one than the gap without.", "The magnetic orders were compared without spin–orbit coupling, which is strong on Ir, and can change which is lowest.", "r²SCAN can choose the wrong magnetic order, or give one to a crystal that really has none."], "caution": "Some of these results are doubtful; see the notes after them.", "structure": {"cell": {"a": 5.116, "c": 8.757}, "sites": [["Zn", "2b", 0, 0, 0], ["Pt", "2c", "1/3", "2/3", 0.25], ["Ir", "2d", "2/3", "1/3", 0.25], ["O", "12i", 0.0088, 0.3548, 0.6299]], "relaxed_in": "r²SCAN", "starting_structure": "a calculated one from the Alexandria database"}, "values": {"has_imaginary_modes": false, "highest_frequency_cm-1": 677, "optical_frequencies_at_gamma_cm-1": [65, 65, 108, 112, 131, 132, 154, 155, 157, 160, 163, 215, 218, 223, 224, 256, 268, 268, 298, 302, 304, 331, 334, 364, 366, 369, 404, 526, 530, 530, 535, 536, 539, 543, 545, 549, 549, 552, 569, 574, 578, 591, 597, 598, 601, 604, 615, 620, 658, 659, 675], "frequencies_at_zone_boundary_cm-1": {"A": [42, 42, 42, 42, 73, 73, 144, 144, 146, 146, 159, 159, 164, 164, 218, 218, 225, 225, 276, 276, 279, 279, 282, 282, 350, 350, 354, 354, 389, 389, 533, 533, 535, 535, 540, 540, 545, 545, 549, 549, 579, 579, 581, 581, 585, 585, 611, 611, 614, 614, 630, 630, 672, 672], "M": [74, 83, 92, 92, 109, 110, 121, 122, 126, 127, 142, 154, 155, 166, 168, 180, 190, 211, 257, 274, 281, 282, 290, 308, 331, 341, 350, 364, 390, 391, 508, 523, 525, 526, 539, 540, 544, 555, 566, 567, 571, 580, 581, 591, 596, 600, 613, 618, 624, 634, 639, 646, 654, 656], "L": [83, 83, 90, 90, 111, 111, 124, 125, 126, 127, 138, 140, 164, 166, 172, 173, 198, 198, 261, 262, 278, 278, 308, 309, 338, 339, 348, 351, 392, 392, 516, 516, 522, 527, 542, 543, 551, 555, 560, 562, 575, 579, 582, 583, 601, 601, 609, 610, 626, 629, 650, 652, 658, 659]}, "dispersion_cm-1": {"(ζ, 0, 0)": {"ζ = 0": [0, 0, 0, 65, 65, 108, 112, 131, 132, 154, 155, 157, 160, 163, 215, 218, 223, 224, 256, 268, 268, 298, 302, 304, 331, 334, 364, 366, 369, 404, 526, 530, 530, 535, 536, 539, 543, 545, 549, 549, 552, 569, 574, 578, 591, 597, 598, 601, 604, 615, 620, 658, 659, 675], "ζ = 1/4*": [38, 56, 77, 85, 91, 97, 117, 134, 136, 142, 144, 148, 152, 155, 202, 206, 209, 213, 257, 268, 270, 294, 299, 307, 337, 340, 348, 360, 385, 399, 517, 527, 531, 533, 537, 544, 549, 550, 558, 560, 565, 570, 574, 577, 585, 598, 606, 609, 619, 624, 629, 646, 661, 672], "ζ = 1/2": [74, 82, 91, 92, 107, 113, 120, 121, 126, 128, 141, 151, 155, 173, 173, 179, 185, 208, 256, 277, 278, 282, 295, 305, 328, 343, 353, 362, 390, 392, 504, 522, 523, 528, 537, 540, 541, 551, 562, 572, 576, 582, 583, 586, 598, 598, 610, 619, 624, 637, 637, 655, 658, 660]}, "(ζ, ζ, 0)": {"ζ = 0": [0, 0, 0, 65, 65, 108, 112, 131, 132, 154, 155, 157, 160, 163, 215, 218, 223, 224, 256, 268, 268, 298, 302, 304, 331, 334, 364, 366, 369, 404, 526, 530, 530, 535, 536, 539, 543, 545, 549, 549, 552, 569, 574, 578, 591, 597, 598, 601, 604, 615, 620, 658, 659, 675], "ζ = 1/3*": [98, 99, 103, 104, 111, 115, 117, 118, 120, 125, 140, 145, 148, 149, 168, 176, 200, 201, 254, 277, 281, 284, 303, 308, 332, 333, 355, 356, 387, 394, 510, 512, 528, 528, 530, 538, 538, 544, 565, 567, 572, 575, 590, 591, 602, 607, 609, 610, 639, 643, 644, 654, 656, 657], "ζ = 1/2": [74, 82, 91, 92, 107, 113, 120, 121, 126, 128, 141, 151, 155, 173, 173, 179, 185, 208, 256, 277, 278, 282, 295, 305, 328, 343, 353, 362, 390, 392, 504, 522, 523, 528, 537, 540, 541, 551, 562, 572, 576, 582, 583, 586, 598, 598, 610, 619, 624, 637, 637, 655, 658, 660]}, "(0, 0, ζ)": {"ζ = 0": [0, 0, 0, 65, 65, 108, 112, 131, 132, 154, 155, 157, 160, 163, 215, 218, 223, 224, 256, 268, 268, 298, 302, 304, 331, 334, 364, 366, 369, 404, 526, 530, 530, 535, 536, 539, 543, 545, 549, 549, 552, 569, 574, 578, 591, 597, 598, 601, 604, 615, 620, 658, 659, 675], "ζ = 1/4*": [22, 22, 40, 58, 58, 97, 135, 136, 137, 151, 153, 158, 163, 164, 216, 219, 224, 224, 261, 271, 271, 291, 294, 296, 338, 341, 360, 362, 376, 400, 529, 532, 532, 536, 539, 540, 544, 544, 551, 552, 561, 573, 577, 580, 590, 592, 596, 608, 608, 614, 618, 655, 663, 676], "ζ = 1/2": [42, 42, 42, 42, 73, 73, 144, 144, 146, 146, 159, 159, 164, 164, 218, 218, 225, 225, 276, 276, 279, 279, 282, 282, 350, 350, 354, 354, 389, 389, 533, 533, 535, 535, 540, 540, 545, 545, 549, 549, 579, 579, 581, 581, 585, 585, 611, 611, 614, 614, 630, 630, 672, 672]}}, "density_of_states": {"bin_width_cm-1": 40, "percent_of_modes": [0, 4, 8, 13, 4, 4, 5, 6, 7, 4, 0, 0, 2, 15, 12, 9, 6]}, "mean_frequency_cm-1": 375, "mean_frequency_by_element_cm-1": {"Zn": 138, "Pt": 189, "Ir": 193, "O": 476}, "debye_temperature_of_the_mean_frequency_K": 720, "widest_gap_cm-1": 96, "branch_groups": [{"branches": 18, "range_cm-1": [0, 226], "kinetic_energy_percent": {"Zn": 33, "Pt": 28, "Ir": 27, "O": 12}}, {"branches": 12, "range_cm-1": [247, 404], "kinetic_energy_percent": {"O": 92}}, {"branches": 24, "range_cm-1": [500, 677], "kinetic_energy_percent": {"O": 95}}], "zero_point_energy_meV_per_atom": 69.8, "vibrational_free_energy_meV_per_atom": {"50 K": 70, "100 K": 68, "200 K": 59, "298 K": 43, "600 K": -42, "1000 K": -209}, "vibrational_entropy_J_per_K_mol_atoms": {"50 K": 1.4, "100 K": 5.0, "200 K": 12.4, "298 K": 19.0, "600 K": 33.8, "1000 K": 45.8}, "isochoric_heat_capacity_J_per_K_mol_atoms": {"50 K": 3.1, "100 K": 7.5, "200 K": 14.3, "298 K": 18.5, "600 K": 22.9, "1000 K": 24.2}, "isochoric_specific_heat_at_298_K_J_per_g_K": 0.304, "mean_on_site_force_constant_N_per_m": {"Zn": 79, "Pt": 649, "Ir": 673, "O": 236}, "rms_displacement_along_one_axis_at_298_K_Å": {"Zn": 0.089, "Pt": 0.061, "Ir": 0.061, "O": 0.079}, "rms_displacement_along_one_axis_at_0_K_Å": {"Zn": 0.045, "Pt": 0.026, "Ir": 0.026, "O": 0.052}, "rms_displacement_by_axis_at_298_K_Å": {"Zn": {"c": 0.096, "perpendicular to c": 0.085}, "Pt": {"c": 0.072, "perpendicular to c": 0.055}, "Ir": {"c": 0.073, "perpendicular to c": 0.055}, "O": {"c": 0.088, "perpendicular to c": 0.075}}}, "ground_state": {"method": "r²SCAN", "program": "dft", "energy_above_hull_meV_per_atom": 95, "magnetic_order": "antiferromagnetic", "kind_of_order_is_decided_in_this_method": false}, "notes_on_the_results": {"notes": ["No Born charges could be had, so the LO–TO splitting is left out near Γ, and the top of each band of modes may be too low. So may the highest frequency, and any gap between the bands may be too wide or not be real.", "The zone's boundary is listed only where a wave doubles the cell. The softest mode there has 38% of its kinetic energy on Pt, 36% on Ir and 17% on O, and moves the atoms mostly perpendicular to c.", "The forces are those of its calculated antiferromagnetic order at 0 K.", "The remaining notes are on the crystal's structure and ground state.", "The magnetic order is undecided, since the states that were compared may fill their orbitals differently.", "In its magnetic order, a distortion strains the crystal by up to 0.3%, which is averaged out in the structure that is given.", "Without a U, the gap in r²SCAN of a compound with moments on an open d shell can be several times too narrow."]}, "run_times": {"this_property": ["r²SCAN single point, 134 runs (spin-polarised): from 51 s (36 atoms, 128 k-points) to 12 min (72 atoms, 64 k-points) on 16 vCPUs, summing to 5.9 h.", "PBEsol+U single point, 4 runs (36 atoms, 24 k-points, spin-polarised): 20 to 38 s each on 4 vCPUs (AMD EPYC), summing to 1.9 min.", "PBEsol+U single point, 2 runs (36 atoms, spin-polarised): 35 s (128 k-points) and 42 s (224 k-points) on 16 vCPUs.", "PBEsol+U search for the lowest filling of the orbitals (36 atoms, 12 k-points, spin-polarised, light settings): 15 s on 4 vCPUs (AMD EPYC).", "PBEsol+U relaxation (36 atoms, 54 k-points, spin-polarised, 6 steps): 21 s on 16 vCPUs (AMD EPYC).", "PBEsol+U single point with band energies, 3 runs (36 atoms, 224 k-points, spin-polarised): from 37 s (bands at 11 k-points) to 63 s (bands at 167 k-points) on 16 vCPUs (AMD EPYC), summing to 2.6 min.", "phonopy, phonon spectrum and thermal properties from given force constants (18 atoms): 3 s on 4 vCPUs (AMD EPYC).", "phonopy, phonon density of states from given force constants (18 atoms): 2 s on 4 vCPUs (AMD EPYC).", "phonopy, phonon dispersion from given force constants (18 atoms): 2 s on 4 vCPUs (AMD EPYC).", "Together these used 95 vCPU-hours."]}}